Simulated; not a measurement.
{"material": "GaN with Zn on 12.5% of the cation sites and compensating vacancies on 4.17% of the N sites, stress-free", "wanted": "its permittivity, stiffness and piezoelectric constants", "series": ["Wurtzites with 6 Zn on cation sites and 2 anion vacancies, in a cell of 48 formula units, stress-free: the host changes", "GaN with 6 X on cation sites and 2 anion vacancies, in a cell of 48 formula units, stress-free: the element X changes", "GaN with 3n Zn on cation sites and n anion vacancies, in a cell of 48 formula units, stress-free: the number n changes"], "method": "Plane-wave PAW DFT in our DFT code, at 0 K, in a neutral periodic cell of 48 formula units, Ga42Zn6N46, with a smooth cutoff centred at 570 eV (510 in HSE06). Structures were searched with the learned potential PET-MAD, and relaxed on the forces of r²SCAN+rVV10. The cations are in one fixed quasi-random arrangement. Vacancies and guest anions are on the lowest sites that a search of the stress-free phase found. The cell's a and c are relaxed, and it keeps its hexagonal shape. Values in r²SCAN, PBEsol, LDA and HSE06 are each relaxed again in that functional, on its own lattice. Gaps are between the last filled and the first empty level on four k-points that include Γ, after a search for lower electronic states. Optical permittivities and Born charges are by perturbation theory, on k-points that our DFT code refines. The ions' harmonic response, the stiffness and the Berry phases are by finite differences on a shifted 2×2×2 k-mesh, and in HSE06 on those four points.", "definitions": "Permittivities are relative and at fixed strain, stiffnesses are at fixed field, and piezoelectric constants are the proper ones. All are those of one domain, with no part from moving walls, hopping defects or a change of phase. Axis 3 is c, from a cation to the anion that it bonds along c, and the tensors are averaged about it. d33f = e33/C33 and e31f = e31 − e33·C13/C33 are a clamped film's, kt² = e33²/(e33² + ε₀·ε33·C33), and the sound speed is the longitudinal one at open circuit. The effective polar frequency is that at which one vibration with all the Born charges' strength would give the ions' part of the permittivity. The shifts are means along axis 3, for a field or a strain along it, and linearity is tested only there. Coordinations are Hoppe's effective ones.", "known_errors": ["Mean errors of r²SCAN+rVV10 against measurements at room temperature, with marks that were set beforehand: undoped wurtzites' stiffness, 5% on 15 values (mark 10%); undoped wurtzites' piezoelectric constants, 17% on 6 values (mark 20%); undoped wurtzites' static permittivity, 8% on 5 values (mark 15%); d33 in wurtzite alloys other than AlScN, 57% on 4 values (mark 30%), which misses; their gain in d33, 37% on 6 changes with doping (mark 50%); wurtzites' optical permittivity, 12% on 11 values (mark 10%) and 37% on 5 changes with doping (mark 50%), which misses.", "For GaN alone, the sizes were off by these amounts: static permittivity +0 to +1% (2 values); stiffness −2 to +5% (5 values); optical permittivity +1% (1 value).", "Most alloys' measured values are films' or resonators', and laboratories differ by up to about half, so that error may not all be the method's. Strained films, GaN's piezoelectric constants and hosts other than AlN, GaN and ZnO weren't checked against measurements.", "Against denser k-meshes, in three alloys, the semilocal permittivities, stiffnesses and e33 moved by 0.2% at most, and the shears' e by under 2%.", "In 8 polar cells VASP, along our DFT code's patterns of shifts, differed on average by 12.6% in the ions' part of ε33, 1.2% in e33 and 0.3% in C33.", "In 12 nitride alloys, the standard deviation between two or three quasi-random arrangements was 0 to 8% in e33, 1 to 12% in d33f and 0 to 5% in ε33."], "phases": {"wurtzite": {"static_permittivity_33": {"r²SCAN+rVV10": 10.72, "r²SCAN": 10.75, "PBEsol": 11.48, "LDA": 10.98, "HSE06": 10.19}, "static_permittivity_11": {"r²SCAN+rVV10": 9.75, "r²SCAN": 9.74, "PBEsol": 10.43, "LDA": 10.03, "HSE06": 9.18}, "optical_permittivity_33": {"r²SCAN+rVV10": 5.94, "r²SCAN": 5.87, "PBEsol": 6.55, "LDA": 6.32, "HSE06": 5.32}, "optical_permittivity_11": {"r²SCAN+rVV10": 5.79, "r²SCAN": 5.72, "PBEsol": 6.38, "LDA": 6.17, "HSE06": 5.19}, "e33_C_per_m2": {"r²SCAN+rVV10": 0.8, "r²SCAN": 0.74, "PBEsol": 0.75, "LDA": 0.81, "HSE06": 0.77}, "e31_C_per_m2": {"r²SCAN+rVV10": -0.45, "r²SCAN": -0.42, "PBEsol": -0.44, "LDA": -0.47, "HSE06": -0.42}, "e15_C_per_m2": {"r²SCAN+rVV10": -0.31, "r²SCAN": -0.28, "PBEsol": -0.29, "LDA": -0.32, "HSE06": -0.29}, "d33_pm_per_V": {"r²SCAN+rVV10": 3.2, "r²SCAN": 3.0, "PBEsol": 3.2, "LDA": 3.2, "HSE06": 3.1}, "d31_pm_per_V": {"r²SCAN+rVV10": -1.7, "r²SCAN": -1.6, "PBEsol": -1.8, "LDA": -1.8, "HSE06": -1.6}, "d15_pm_per_V": {"r²SCAN+rVV10": -3.9, "r²SCAN": -3.5, "PBEsol": -3.9, "LDA": -4.0, "HSE06": -3.4}, "d33f_pm_per_V": {"r²SCAN+rVV10": 2.3, "r²SCAN": 2.15, "PBEsol": 2.29, "LDA": 2.3, "HSE06": 2.22}, "e31f_C_per_m2": {"r²SCAN+rVV10": -0.66, "r²SCAN": -0.61, "PBEsol": -0.64, "LDA": -0.69, "HSE06": -0.62}, "thickness_coupling_kt2_percent": {"r²SCAN+rVV10": 1.9, "r²SCAN": 1.6, "PBEsol": 1.7, "LDA": 1.9, "HSE06": 1.9}, "C33_GPa": {"r²SCAN+rVV10": 347, "r²SCAN": 343, "PBEsol": 328, "LDA": 352, "HSE06": 345}, "C11_GPa": {"r²SCAN+rVV10": 312, "r²SCAN": 310, "PBEsol": 295, "LDA": 314, "HSE06": 316}, "C12_GPa": {"r²SCAN+rVV10": 123, "r²SCAN": 119, "PBEsol": 115, "LDA": 124, "HSE06": 120}, "C13_GPa": {"r²SCAN+rVV10": 93, "r²SCAN": 89, "PBEsol": 87, "LDA": 94, "HSE06": 91}, "C44_GPa": {"r²SCAN+rVV10": 81, "r²SCAN": 81, "PBEsol": 76, "LDA": 80, "HSE06": 84}, "sound_speed_along_c_km_per_s": {"r²SCAN+rVV10": 7.7, "r²SCAN": 7.68, "PBEsol": 7.51, "LDA": 7.67, "HSE06": 7.72}, "gap_eV": {"r²SCAN+rVV10": 0.81, "r²SCAN": 0.9, "PBEsol": 0.63, "LDA": 0.64, "HSE06": 1.77}, "lattice_constants_A": {"r²SCAN+rVV10": [3.196, 5.203], "r²SCAN": [3.204, 5.215], "PBEsol": [3.201, 5.214], "LDA": [3.171, 5.168], "HSE06": [3.207, 5.21]}, "what_explains_them_in_r²SCAN+rVV10": {"c_over_a": 1.628, "mean_u": 0.3773, "least_and_most_buckling_of_a_column_A": [0.41, 0.7], "volume_per_cation_site_A3": 23.02, "density_g_per_cm3": 5.96, "by_element": {"Ga": {"coordination": 3.9, "bond_A": 1.94, "bader_charge_e": 1.66, "born_charge_11_33_e": [2.61, 2.72], "shift_against_N_pm_per_MV_per_cm": 0.23, "shift_against_N_pm_per_percent_of_strain": 0.81}, "Zn": {"coordination": 3.2, "bond_A": 1.957, "bader_charge_e": 1.04, "born_charge_11_33_e": [1.65, 1.84], "shift_against_N_pm_per_MV_per_cm": 0.24, "shift_against_N_pm_per_percent_of_strain": 1.09}, "N": {"coordination": 4.0, "bond_A": 1.942, "bader_charge_e": -1.65, "born_charge_11_33_e": [-2.6, -2.73]}}, "largest_shear_stress_that_the_held_shape_leaves_GPa": 0.3, "vacancies'_and_guest_anions'_sites": [{"what": "anion vacancy", "bonded_sites": ["Ga", "Zn", "Zn", "Zn"], "nearest_dopant_A": 1.9, "nearest_vacancy_A": 6.1}, {"what": "anion vacancy", "bonded_sites": ["Ga", "Ga", "Zn", "Zn"], "nearest_dopant_A": 1.9, "nearest_vacancy_A": 6.1}], "effective_polar_frequency_11_33_per_cm": [548, 524], "ions'_part_of_the_permittivity_33": {"linear": 4.79, "between fields of ±1 MV/cm": 4.79}, "with_the_ions_clamped": {"e33_C_per_m2": -0.78, "C33_GPa": 425}, "ions'_part_of_e33_C_per_m2": {"linear": 1.58, "between strains of ±0.5%": 1.58}}}}, "changes": {"from": "GaN, stress-free", "the wurtzite phase's static permittivity along c": {"r²SCAN+rVV10": 0.18, "r²SCAN": 0.12, "PBEsol": 0.29, "LDA": 0.28, "HSE06": -0.09, "methods_agree_on_the_sign": "no"}, "the wurtzite phase's e33, in C/m²": {"r²SCAN+rVV10": 0.01, "r²SCAN": 0.01, "PBEsol": 0.0, "LDA": 0.0, "HSE06": 0.0, "methods_agree_on_the_sign": "too close to tell"}, "the wurtzite phase's d33 with its plane clamped, in pm/V": {"r²SCAN+rVV10": 0.34, "r²SCAN": 0.33, "PBEsol": 0.33, "LDA": 0.32, "HSE06": 0.3, "methods_agree_on_the_sign": "yes"}, "the wurtzite phase's thickness coupling kt², in %": {"r²SCAN+rVV10": 0.3, "r²SCAN": 0.2, "PBEsol": 0.2, "LDA": 0.2, "HSE06": 0.3, "methods_agree_on_the_sign": "yes"}, "the wurtzite phase's C33, in GPa": {"r²SCAN+rVV10": -57, "r²SCAN": -56, "PBEsol": -54, "LDA": -57, "HSE06": -56, "methods_agree_on_the_sign": "yes"}}, "r²SCAN+rVV10_structure_of_the_wurtzite_phase": {"cell_A": [[9.588, 0.0, 0.0], [0.0, 11.072, 0.0], [0.0, 0.0, 10.406]], "fractional_positions": {"Ga": "0.0006 0.9995 0.9998; 0.1674 0.2468 0.0027; 0.9990 0.1646 0.2502; 0.1620 0.4164 0.2511; 0.0011 0.9989 0.4979; 0.1669 0.2493 0.4970; 0.9976 0.1627 0.7499; 0.1382 0.4006 0.7619; 0.9996 0.5039 0.0024; 0.1667 0.7501 0.0022; 0.0006 0.6686 0.2515; 0.1664 0.9161 0.2515; 0.9999 0.5016 0.4993; 0.1662 0.7534 0.4989; 0.0020 0.6702 0.7508; 0.1665 0.9176 0.7489; 0.3335 0.9985 0.9987; 0.5003 0.2472 0.0010; 0.3293 0.1617 0.2525; 0.4715 0.3981 0.2633; 0.4996 0.2450 0.5005; 0.3335 0.1626 0.7509; 0.3345 0.5021 0.0017; 0.4991 0.7511 0.0015; 0.3342 0.6715 0.2516; 0.4991 0.9176 0.2511; 0.5006 0.7531 0.5000; 0.5004 0.9195 0.7488; 0.6669 0.9992 0.0001; 0.8328 0.2481 0.0005; 0.6688 0.1638 0.2516; 0.6665 0.9977 0.4982; 0.8326 0.2486 0.5004; 0.6664 0.1637 0.7492; 0.8340 0.4161 0.7440; 0.6678 0.5028 0.9597; 0.8362 0.7525 0.0008; 0.8355 0.9180 0.2497; 0.6682 0.5018 0.5004; 0.8350 0.7503 0.5001; 0.6679 0.6730 0.7445; 0.8342 0.9173 0.7491", "Zn": "0.3333 0.9990 0.5004; 0.5238 0.4005 0.7559; 0.3313 0.5041 0.4728; 0.3338 0.6960 0.7592; 0.8603 0.4026 0.2634; 0.6681 0.6964 0.2624", "N": "0.0011 0.0008 0.1866; 0.1656 0.2504 0.1886; 0.9988 0.1665 0.4382; 0.1600 0.4146 0.4387; 0.9998 0.0006 0.6871; 0.1672 0.2490 0.6877; 0.0006 0.1673 0.9374; 0.1676 0.4162 0.9400; 0.0036 0.5044 0.1860; 0.1671 0.7502 0.1887; 0.0000 0.6660 0.4387; 0.1606 0.9157 0.4351; 0.0032 0.5018 0.6893; 0.1609 0.7523 0.6851; 0.0005 0.6672 0.9377; 0.1660 0.9159 0.9385; 0.3326 0.9996 0.1864; 0.5009 0.2465 0.1882; 0.3326 0.1731 0.4355; 0.5065 0.4136 0.4401; 0.3324 0.9990 0.6953; 0.4974 0.2430 0.6862; 0.3334 0.1672 0.9397; 0.5001 0.4162 0.9476; 0.3341 0.4998 0.1912; 0.4956 0.7517 0.1854; 0.3337 0.6746 0.4387; 0.5062 0.9154 0.4350; 0.5060 0.7543 0.6862; 0.3333 0.6652 0.9440; 0.5012 0.9167 0.9381; 0.6671 0.9992 0.1871; 0.8313 0.2453 0.1854; 0.6679 0.1652 0.4385; 0.8329 0.4163 0.4478; 0.6687 0.0000 0.6873; 0.8333 0.2494 0.6896; 0.6663 0.1667 0.9373; 0.8360 0.4162 0.9371; 0.8405 0.7528 0.1852; 0.6679 0.6658 0.4457; 0.8341 0.9163 0.4376; 0.6706 0.5049 0.6909; 0.8366 0.7517 0.6887; 0.6681 0.6702 0.9377; 0.8338 0.9179 0.9370"}}, "run_times": ["one phase's search with PET-MAD, and its r²SCAN+rVV10 relaxations in our DFT code, 2 runs (94 atoms): 333 to 883 s each on 8 vCPUs (Intel Xeon).", "r²SCAN+rVV10 relaxations and responses to fields and strains, for 1 phase, in our DFT code (94 atoms): 3,576 s on 16 vCPUs (AMD EPYC).", "the phases relaxed again in r²SCAN, in our DFT code, with steps from PET-MAD (94 atoms): 95 s on 8 vCPUs (Intel Xeon).", "r²SCAN relaxations and responses to fields and strains, for 1 phase, in our DFT code (94 atoms): 4,772 s on 16 vCPUs (Intel Xeon).", "the phases relaxed again in PBEsol, in our DFT code, with steps from PET-MAD (94 atoms): 126 s on 8 vCPUs (Intel Xeon).", "PBEsol relaxations and responses to fields and strains, for 1 phase, in our DFT code (94 atoms): 3,839 s on 16 vCPUs (Intel Xeon).", "the phases relaxed again in LDA, in our DFT code, with steps from PET-MAD (94 atoms): 75 s on 8 vCPUs (Intel Xeon).", "LDA relaxations and responses to fields and strains, for 1 phase, in our DFT code (94 atoms): 3,649 s on 16 vCPUs (AMD EPYC 9755).", "HSE06 relaxations and responses to fields and strains, for 1 phase, in our DFT code (94 atoms): 21,250 s on 16 vCPUs (Intel Xeon)."]}